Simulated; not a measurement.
{"formula": "In6TeO12", "space_group": "R-3", "property": "lattice thermal conductivity", "of": {"temperature_K": 300}, "method": {"name": "the phonons' Boltzmann equation with three-phonon, four-phonon and isotope scattering, and wave-like tunnelling between branches, on forces from r²SCAN", "program": "The DFT code, phono3py 4.13 and FourPhonon 1.3, with our own scripts for the force constants", "known_error": "In our test of r²SCAN near 300 K on 44 crystals that are bonded in three dimensions, it lay typically 13% above single crystals' measured values and 50% above polycrystals', and one in ten was off by a factor of 2."}, "notes": ["The crystal is taken as perfectly ordered, and any mixing of its elements on one kind of site, as in a solid solution, would usually lower the conductivity, and greatly if their masses differ widely.", "The conductivity is a mean over directions, for the perfect lattice as it is at 0 K, whether or not that survives to this temperature.", "The force constants were fitted to the forces in 74 randomly displaced supercells, with Born charges found by perturbation theory with r²SCAN.", "The strongest bonds set the cubic forces' share, which says little of a loosely held atom.", "The carriers' medians are weighted by the heat that each mode carries, and that of the free path needn't be the product of the other two. These medians follow whichever modes still carry the heat, so more scattering can raise them.", "Branches are counted from the lowest at each wavevector.", "The phonons' mesh has 375 wavevectors, and a listed mode's share of the heat is that of all its equivalent wavevectors together. The modes nearest Γ also stand for the longer waves that the mesh misses, so their shares, and those of the lowest frequencies, depend on the mesh.", "Tunnelling between branches is in the conductivity, and is left out of the shares of the heat and of the medians.", "The grains' walls are taken to scatter every phonon. The values by axis within one grain have the bulk crystal's tunnelling.", "An element's sites are numbered in the order in which the structure lists them.", "Wavevectors q are in the reciprocal axes of the conventional cell.", "The values leave out spin–orbit coupling.", "The remaining notes are on the crystal's structure and ground state.", "The gap of an oxide of Zn, Cd, In or tetravalent Sn in r²SCAN is often half the real one."], "structure": {"cell": {"a": 9.479, "c": 9.016}, "sites": [["In", "18f", 0.0361, 0.2507, 0.6447], ["Te", "3a", 0, 0, 0], ["O", "18f", 0.0221, 0.2207, 0.3962], ["O", "18f", 0.0272, 0.1839, 0.8842]], "relaxed_in": "r²SCAN", "starting_structure": "a calculated one from the Materials Project"}, "values": {"conductivity_W_per_m_K": 5.2, "conductivity_by_axis_W_per_m_K": {"a": 4.6, "b": 4.6, "c": 6.2}, "isotopically_pure_conductivity_W_per_m_K": 5.2, "conductivity_in_100_nm_grains_W_per_m_K": 3.1, "conductivity_by_axis_within_one_100_nm_grain_W_per_m_K": {"a": 2.8, "b": 2.8, "c": 3.8}, "frequency_below_which_heat_is_carried_in_100_nm_grains_cm-1": {"50%": 66, "90%": 199}, "percent_of_heat_by_the_lowest_three_branches_in_100_nm_grains": 70, "lattice_thermal_diffusivity_mm2_per_s": 2.0, "isochoric_heat_capacity_MJ_per_m3_K": 2.61, "heat_carriers": {"median_free_path_nm": 69, "median_speed_km_per_s": 3.1, "median_lifetime_ps": 19, "percent_of_heat_capacity_that_carries_half_the_heat": 0.31}, "frequency_below_which_heat_is_carried_cm-1": {"50%": 48, "90%": 140}, "percent_of_heat_by_frequency_cm-1": {"0 to 25": 10, "25 to 50": 41, "50 to 75": 26, "75 to 100": 6, "100 to 125": 3, "125 to 150": 4, "150 to 175": 2, "175 to 200": 1, "200 to 225": 1, "225 to 250": 0, "over 250": 5}, "percent_of_heat_by_branch": {"1": 21, "2": 38, "3": 23, "4": 1, "5": 1, "6": 1, "7 to 57": 15}, "modes_that_carry_the_most_heat": [{"branch": 2, "at": "q = (1/5, 0, 0)", "equivalent_wavevectors": 6, "frequency_cm-1": 28, "speed_km_per_s": 3.5, "lifetime_ps": 94, "percent_of_heat": 13.1}, {"branch": 3, "at": "q = (1/5, 0, 0)", "equivalent_wavevectors": 6, "frequency_cm-1": 47, "speed_km_per_s": 5.5, "lifetime_ps": 22, "percent_of_heat": 7.3}, {"branch": 3, "at": "q = (0, 1/5, 1/5)", "equivalent_wavevectors": 6, "frequency_cm-1": 68, "speed_km_per_s": 5.8, "lifetime_ps": 20, "percent_of_heat": 6.1}, {"branch": 2, "at": "q = (1/5, 0, 1/5)", "equivalent_wavevectors": 6, "frequency_cm-1": 37, "speed_km_per_s": 3.4, "lifetime_ps": 42, "percent_of_heat": 4.5}, {"branch": 3, "at": "q = (1/5, 0, 1/5)", "equivalent_wavevectors": 6, "frequency_cm-1": 63, "speed_km_per_s": 5.2, "lifetime_ps": 14, "percent_of_heat": 3.6}, {"branch": 2, "at": "q = (0, 0, 1/5)", "equivalent_wavevectors": 2, "frequency_cm-1": 25, "speed_km_per_s": 3.3, "lifetime_ps": 91, "percent_of_heat": 3.5}, {"branch": 1, "at": "q = (0, 0, 1/5)", "equivalent_wavevectors": 2, "frequency_cm-1": 25, "speed_km_per_s": 3.3, "lifetime_ps": 91, "percent_of_heat": 3.5}, {"branch": 1, "at": "q = (1/5, 0, 0)", "equivalent_wavevectors": 6, "frequency_cm-1": 22, "speed_km_per_s": 2.9, "lifetime_ps": 36, "percent_of_heat": 3.3}], "heat_capacity_weighted_anharmonic_linewidth_percent_of_frequency": 2.4, "cubic_forces_at_classical_thermal_displacements_percent_of_harmonic": 14, "four_phonon_percent_of_heat_carrying_phonons_scattering": 14, "tunnelling_percent_of_conductivity": 10}, "ground_state": {"method": "r²SCAN", "program": "dft", "energy_above_hull_meV_per_atom": 4, "magnetic_order": "none"}, "notes_on_the_results": {"notes": ["The conductivity would be 15% higher without four-phonon scattering, and unchanged in the relaxation-time approximation.", "Our own correction for the longest sound waves, which phono3py's mesh samples poorly, gives 19% of the conductivity.", "Tunnelling isn't calculated again for the mean values without four-phonon scattering, with one isotope of each element and in grains, but is held at 0.50 W/(m K).", "By the fitted force constants, the lowest optical mode at Γ is 96 cm⁻¹, with 92% of its kinetic energy on In; and the lowest mode of the waves that double the cell, at q = (0, 1/2, 1), is 56 cm⁻¹, moving the atoms mostly perpendicular to c, with 79% of its kinetic energy on In and 21% on O (13% on O2).", "A separate calculation of its harmonic spectrum, by frozen waves, found no imaginary mode at its own wavevectors."]}, "run_times": {"this_property": ["Drawing of randomly displaced supercells: 2 s on 4 vCPUs (Intel Xeon).", "r²SCAN single point, 78 runs: from 11 s (57 atoms, 2×2×2 k-mesh) to 42 s (95 atoms, 16 k-points) on 16 vCPUs (AMD EPYC), summing to 24 min.", "r²SCAN DFPT permittivity and Born charges with their ground state (19 atoms, 81 k-points, further k-points of its own for the field's response): 46 s on 16 vCPUs (AMD EPYC).", "phono3py and FourPhonon, phonon Boltzmann transport with three-phonon scattering and randomly sampled four-phonon processes, after a fit of force constants to given forces (19 atoms, 375 three-phonon q-points): 3.4 min on 16 vCPUs (Intel Xeon).", "Together these used 7.6 vCPU-hours."]}}